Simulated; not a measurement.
{"formula": "KTl2IrBr8", "space_group": "P2/m", "property": "plasma frequency and Fermi velocity", "method": {"name": "r²SCAN+rVV10", "program": "The DFT code and BoltzTraP2 26.3.1", "known_error": "In our tests on 28 metals, its plasma frequencies missed the measured ones by 13% in the median and were mostly too high, most of all in the magnets Fe and FeSn, at 1.7 and 2.6 times the measured."}, "notes": ["BoltzTraP2 interpolated the bands from 1184 irreducible k-points. The sums over the Fermi surface are at 300 K, without spin–orbit coupling. The plasma frequency is Drude's, unscreened. All electrons are taken to have one mean free path λ, which isn't calculated. Correlations that make electrons heavier are left out."], "caution": "The crystal's structure or ground state is in some doubt; see the notes after the results.", "values": {"plasma_frequency_eV": 1.27, "rms_fermi_velocity_1e5_m_per_s": 2.01, "resistivity_times_mean_free_path_1e-16_ohm_m2": 65.2, "lowest_plasma_frequency_eV": 1.13, "highest_plasma_frequency_eV": 1.44, "resistivity_times_mean_free_path_along_best_axis_1e-16_ohm_m2": 51.9, "resistivity_times_mean_free_path_along_worst_axis_1e-16_ohm_m2": 75.9}, "structure": {"cell": {"a": 6.127, "b": 9.093, "c": 7.239, "beta": 111.75}, "sites": [["K", "1a", 0, 0, 0], ["Tl", "2k", 0, 0.2495, 0.5], ["Ir", "1b", 0, 0.5, 0], ["Br", "2m", 0.3062, 0, 0.706], ["Br", "2n", 0.2444, 0.5, 0.7959], ["Br", "4o", 0.2568, 0.307, 0.2185]], "relaxed_in": "r²SCAN+rVV10", "starting_structure": "a calculated one from the Alexandria database"}, "ground_state": {"method": "r²SCAN+rVV10", "program": "dft", "energy_above_hull_meV_per_atom": 68, "magnetic_order": "none"}, "notes_on_the_results": {"notes": ["The plasma frequency is 1.44 eV along [10−1], 1.23 at 12° from [101] and 1.13 along b, with a root mean square of 1.27. On their own k-mesh, these sums have 0.48 states per eV and atom at the Fermi level.", "The resistivity times λ is 51.9 × 10⁻¹⁶ Ω m² at 7° from [10−1], 73.5 at 3° from [101] and 75.9 along b, with a harmonic mean of 65.2.", "The remaining notes are on the crystal's structure and ground state.", "The crystal's strongest bonds, judged by their lengths, formed layers before its relaxation, and now form a three-dimensional network.", "In our runs, under 1% of the halogen-rich crystals that began from a measured structure were metals without moments. So the real crystal may distort, split its valences or take moments, and have a gap, though HSE06 seldom opened one in such a metal's own structure."]}, "run_times": {"this_property": ["r²SCAN+rVV10 single point with band energies, 7 runs (12 atoms, 144 k-points): from 7 s (bands at 72 k-points) to 66 s (bands at 1,184 k-points) on 16 vCPUs, summing to 3.2 min.", "BoltzTraP2, band interpolation and Boltzmann transport, 4 runs (12 atoms, 2 bands): from 2 s (72 irreducible k-points) to 7 s (1,184 irreducible k-points) on 4 vCPUs (AMD EPYC), summing to 13 s.", "Together these used 53 vCPU-minutes."]}}